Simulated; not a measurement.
{"formula": "Sc4MgIr2Cu", "space_group": "R-3m", "property": "electric field gradients and quadrupole couplings", "method": {"name": "r²SCAN", "program": "dft", "known_error": "These runs use's own PAW data, which differ from the ground state's."}, "notes": ["The gradients are for atoms at rest. Vzz is the tensor's principal value of largest size. A coupling is the size of eQVzz/h, for the isotope's tabulated quadrupole moment Q (Stone, IAEA, INDC(NDS)-0833, 2021). A site's number counts its element's sites in the structure's order.", "Spin–orbit coupling is left out, which can move the gradients at and beside Ir. In our tests it moved some heavy elements' by next to nothing, and Bi's in Bi₂Se₃ by over half."], "caution": "Some of these results are doubtful; see the notes after them.", "structure": {"cell": {"a": 4.63, "c": 22.753}, "sites": [["Sc", "6c", 0, 0, 0.129], ["Sc", "6c", 0, 0, 0.3797], ["Mg", "3a", 0, 0, 0], ["Ir", "6c", 0, 0, 0.2519], ["Cu", "3b", 0, 0, 0.5]], "relaxed_in": "r²SCAN", "starting_structure": "a calculated one from the Alexandria database"}, "values": {"sites": {"Sc1": {"Vzz_1e21_V_per_m2": 0.3, "asymmetry": 0.0, "isotope": "45Sc", "quadrupole_coupling_size_MHz": 1.58, "highest_NQR_line_MHz": 0.34}, "Sc2": {"Vzz_1e21_V_per_m2": -0.43, "asymmetry": 0.0, "isotope": "45Sc", "quadrupole_coupling_size_MHz": 2.31, "highest_NQR_line_MHz": 0.495}, "Mg": {"Vzz_1e21_V_per_m2": -0.37, "asymmetry": 0.0, "isotope": "25Mg", "quadrupole_coupling_size_MHz": 1.8, "highest_NQR_line_MHz": 0.539}, "Ir": {"Vzz_1e21_V_per_m2": -1.4, "asymmetry": 0.0, "Vzz_axis": "along c (towards a neighbouring Sc)", "isotope": "191Ir", "quadrupole_coupling_size_MHz": 27.6, "highest_NQR_line_MHz": 13.8}, "Cu": {"Vzz_1e21_V_per_m2": 0.57, "asymmetry": 0.0, "isotope": "63Cu", "quadrupole_coupling_size_MHz": 3.05, "highest_NQR_line_MHz": 1.53}}}, "ground_state": {"method": "r²SCAN", "program": "dft", "energy_above_hull_meV_per_atom": 22, "magnetic_order": "none"}, "notes_on_the_results": {"notes": ["By Löwdin's projections in the DFT code, Ir's d orbitals hold 8.17 electrons, and dxy + dx²−y² − (dxz + dyz)/2 − dz² is 0.00, with z along the axis of Vzz. These counts move charge from anions to cations, so they compare only between sites with like neighbours, and to about 0.03 electron. A positive imbalance makes Vzz more positive, but uneven p orbitals, which aren't counted, often outweigh it.", "The gradient at Ir is less sure than the known error says.", "At Sc1, Sc2, Mg and Cu, a coarser mesh of k-points may change the gradient by up to a quarter, or by 0.04 × 10²¹ V/m² where it is small."]}, "run_times": {"this_property": ["r²SCAN single point with electric field gradients (8 atoms, 2,916 k-points): 1.9 min on 4 vCPUs (Intel Xeon).", "r²SCAN single point with electric field gradients on a coarser k-mesh as a check (8 atoms, 1,372 k-points): 31 s on 4 vCPUs (Intel Xeon).", "r²SCAN single point (8 atoms, 784 k-points): 11 s on 4 vCPUs (AMD EPYC).", "Together these used 10 vCPU-minutes."]}}